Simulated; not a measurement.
{"formula": "V2MoTe6", "space_group": "C2/m", "property": "band gap", "method": {"name": "HSE06, without phonons or spin–orbit coupling", "program": "dft", "known_error": "In our tests HSE06 left no gap in two magnets that are measured to have one of about 1 eV or more."}, "notes": ["The calculation keeps the crystal's symmetry, so it could miss a gap that needs orbitals or charges to order, or atoms to pair.", "Spin–orbit coupling, which is left out, can open a gap in a partly filled 4d or 5d shell.", "The remaining notes are on the crystal's structure and ground state.", "A non-collinear magnetic order, of which none was calculated, may be lower.", "r²SCAN+rVV10 can give a metal moments that are too large, or that the real one lacks, and can choose the wrong order."], "caution": "The crystal's structure or ground state is in some doubt; see the notes after the results.", "structure": {"cell": {"a": 14.607, "b": 3.665, "c": 9.171, "beta": 109.63}, "sites": [["V", "4i", 0.3556, 0, 0.6993], ["Mo", "2a", 0, 0, 0], ["Te", "4i", 0.0116, 0, 0.307], ["Te", "4i", 0.2931, 0, 0.3775], ["Te", "4i", 0.3546, 0, 0.9818]], "relaxed_in": "r²SCAN+rVV10", "starting_structure": "a calculated one from the Open Quantum Materials Database"}, "values": {"band_gap_eV": 0.0}, "ground_state": {"method": "r²SCAN+rVV10", "program": "dft", "energy_above_hull_meV_per_atom": 117, "band_gap_eV": 0.0, "band_gap_with_spin_orbit_eV": 0.0, "magnetic_order": "antiferromagnetic"}, "notes_on_the_results": {"notes": ["The remaining notes are on the crystal's structure and ground state.", "In its magnetic order, a distortion strains the crystal by up to 0.9% and shifts atoms by up to 0.03 Å, which is averaged out in the structure that is given."]}, "run_times": {"this_property": ["HSE06 single point with band energies, 2 runs (18 atoms, 40 k-points, bands at 13 k-points, spin-polarised): 2.0 min each on 32 vCPUs (AMD EPYC).", "PBEsol+U single point, 6 runs (18 atoms, 8 k-points, spin-polarised): 11 to 19 s each on 4 vCPUs (AMD EPYC), summing to 97 s.", "PBEsol+U search for the lowest filling of the orbitals (18 atoms, 8 k-points, spin-polarised, light settings): 4.7 min on 4 vCPUs (AMD EPYC).", "Together these used 2.6 vCPU-hours."]}}